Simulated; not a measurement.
{"formula": "SbSeS5", "space_group": "P1", "property": "one free layer's structure and bands, and the energy to peel it off the crystal", "method": {"name": "r²SCAN+rVV10, with HSE06 for the gap that is marked so", "program": "dft", "known_error": "In our tests its exfoliation energies lay within the wide scatter of measurements for three crystals and 35% under the one measurement for a fourth, the gaps of 11 monolayers were on average a fifth narrower than tunnelling spectra give on a substrate (which itself narrows them), and the ionisation energies of three dichalcogenides were within 0.15 eV of the usual values on a substrate, so that with the narrow gaps their affinities came out 0.4 to 0.6 eV too large, while wide-gap BN's ionisation energy was 1.5 eV too small. Those tests were all without HSE06."}, "notes": ["A layer's two faces differ, and the crystal's layers all point one way, so the free layer's energy includes that of the field across it, which the crystal lacks.", "Here k is in the reciprocal vectors of the layer's cell.", "The layer is polar, so its ionisation energies and affinities are for its lower face and then its upper one, by the heights in its structure.", "The layer's other figures leave out spin–orbit coupling.", "The shortest contact between the crystal's layers is S–S.", "The layer was relaxed with about 14 Å of vacuum between its images, keeping its symmetry, and wasn't tested for distortions or unstable vibrations. Its cell is converged to about 0.3% by its stress, with any steps made between relaxations in fixed cells.", "The space group and the ground state are the bulk crystal's, as are the sizes of the errors in the later notes, though their warnings about the method hold for the layer too.", "The remaining notes are on the crystal's structure and ground state.", "The gap in r²SCAN+rVV10 is typically 20 to 30% too narrow, by our tests."], "caution": "Some of these results are doubtful; see the notes after them.", "structure": {"free_layer": {"layer_group_in_its_standard_setting": "p1", "cell": {"a": 6.352, "b": 10.034, "gamma": 99.91}, "columns": ["element", "x", "y", "height_Å"], "atoms": [["Sb", 0.9771, 0.9543, -1.104], ["Sb", 0.4367, 0.7462, 0.842], ["Se", 0.1304, 0.2824, -2.763], ["Se", 0.9312, 0.4795, -0.185], ["S", 0.9069, 0.0905, -3.053], ["S", 0.9417, 0.4409, -2.366], ["S", 0.4761, 0.8731, -1.31], ["S", 0.369, 0.0515, -0.949], ["S", 0.4443, 0.5543, -0.713], ["S", 0.5875, 0.4142, 0.263], ["S", 0.9205, 0.1263, 0.629], ["S", 0.8061, 0.7494, 1.709], ["S", 0.6706, 0.0412, 1.804], ["S", 0.7764, 0.9022, 3.053]], "relaxed_in": "r²SCAN+rVV10"}, "bulk_crystal": {"cell": {"a": 6.346, "b": 7.174, "c": 9.685, "alpha": 68.86, "beta": 75.93, "gamma": 78.93}, "sites": [["Sb", "1a", 0, 0, 0], ["Sb", "1a", 0.3281, 1.0603, 0.282], ["Se", "1a", 0.1411, 0.1868, 0.5939], ["Se", "1a", 0.8353, 0.6874, 0.5492], ["S", "1a", -0.0565, -0.0406, 0.7675], ["S", "1a", 0.3806, 0.0939, -0.1107], ["S", "1a", 0.5125, 0.9137, 0.0753], ["S", "1a", 0.3535, 0.7039, 0.4556], ["S", "1a", 0.5756, 0.4494, 0.2105], ["S", "1a", 0.4749, 0.6906, 0.6359], ["S", "1a", 0.5967, 0.447, -0.0062], ["S", "1a", 0.6552, 1.1477, 0.3288], ["S", "1a", 0.9225, 0.3727, -0.0781], ["S", "1a", 0.9187, 0.4301, 0.4647]], "relaxed_in": "r²SCAN+rVV10", "starting_structure": "a calculated one from the Alexandria database"}}, "values": {"exfoliation_energy_meV_per_Å2": 14.9, "exfoliation_energy_meV_per_atom": 66, "layer_band_gap_eV": 2.19, "layer_gap_is_direct": null, "layer_least_direct_gap_eV": 2.2, "layer_least_direct_gap_at": "k = (0.5, 0)", "layer_band_gap_hse06_eV": 2.81, "layer_band_gap_with_spin_orbit_eV": 2.16, "layer_ionisation_energy_eV": [6.07, 5.62], "layer_electron_affinity_eV": [3.88, 3.43], "layer_step_in_vacuum_level_eV": 0.45, "layer_magnetic_order": "none", "layer_thickness_between_outermost_nuclei_Å": 6.11, "layer_strain_when_freed_percent": {"least": -2.9, "greatest": 5.0}, "layer_spacing_in_the_crystal_Å": 6.43, "shortest_contact_between_layers_Å": 3.09}, "ground_state": {"method": "r²SCAN+rVV10", "program": "dft", "energy_above_hull_meV_per_atom": 106, "magnetic_order": "none"}, "notes_on_the_results": {"notes": ["The layer changes its shape when it's freed, with atoms moving by up to 0.6 Å.", "The layer's gap comes out indirect, with its valence top at k = (0.5, −0.5) and its conduction bottom at k = (0.5, 0), but by under 0.1 eV, too little for the method to settle.", "In HSE06, by the DFT code, at the same positions and without spin–orbit coupling or a dipole correction, the layer's gap is 2.81 eV, direct or nearly so. The crystal's gap in HSE06 is 2.38 eV.", "In the DFT code's r²SCAN+rVV10, with no dipole correction, the layer's gap is 2.16 eV with spin–orbit coupling and 2.19 eV without.", "The remaining notes are on the crystal's structure and ground state.", "The crystal's relaxation moved far from the starting structure."]}, "run_times": {"this_property": ["r²SCAN+rVV10 single point, 11 runs (14 atoms): from 7 s to 11 s (both of those: 60 k-points) on 16 vCPUs (AMD EPYC), summing to 1.7 min.", "r²SCAN+rVV10 single point (14 atoms, 6 k-points, cell with vacuum): 15 s on 4 vCPUs (AMD EPYC).", "r²SCAN+rVV10 relaxation in a fixed cell, 10 runs (14 atoms, 12 k-points, cell with vacuum): from 12 s (7 steps) to 52 s (21 steps) on 16 vCPUs (AMD EPYC), summing to 3.5 min.", "r²SCAN+rVV10 single point with band energies, 4 runs (14 atoms, 12 k-points, cell with vacuum): from 15 s (bands at 30 k-points) to 27 s (bands at 49 k-points) on 16 vCPUs (AMD EPYC), summing to 81 s.", "HSE06 single point with band energies (14 atoms, 6 k-points, bands at 4 k-points, cell with vacuum): 28 s on 32 vCPUs (AMD EPYC).", "HSE06 single point with band energies (14 atoms, 24 k-points, bands at 7 k-points): 47 s on 16 vCPUs (AMD EPYC).", "r²SCAN+rVV10+SOC single point with band energies (14 atoms, 6 k-points, bands at 11 k-points, cell with vacuum): 32 s on 16 vCPUs (AMD EPYC).", "Together these used 2.4 vCPU-hours."]}}